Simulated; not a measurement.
{"formula": "In2Se3", "space_group": "P6_1", "property": "dielectric response", "method": {"name": "r²SCAN perturbation theory for the field, and r²SCAN+rVV10 finite displacements for the vibrations, at 0 K", "program": "dft", "known_error": "In our tests against measurements, in r²SCAN, electronic permittivities of main-group and closed-shell compounds were typically 4% too high (65 crystals), and static ones under 20 were 4% off (85, mostly measured at room temperature)."}, "notes": ["The indices and the reflectance, at normal incidence, hold well below the gap and above the vibrations, and the polarisability is by Clausius and Mossotti's relation. A single permittivity is a mean over directions, and the single index and the reflectance follow from the mean electronic permittivity. The principal indices are listed lowest first, and the birefringence is their spread.", "Tensors have x along a and y in the plane of a and b, and a Born tensor is that of the atom at its site's listed position, with a row for each direction of the field. An element's sites are numbered in the structure's order.", "The listed frequencies are harmonic, at Γ and transverse, with each degenerate set given once. Stability away from Γ wasn't calculated.", "The static permittivity is for a cell that keeps its shape, so it leaves out any part from a piezoelectric strain.", "The remaining notes are on the crystal's structure and ground state.", "The gap in r²SCAN+rVV10 is typically 20 to 30% too narrow, by our tests."], "structure": {"cell": {"a": 7.189, "c": 19.353}, "sites": [["In", "6a", 0.0091, 0.3099, 0], ["In", "6a", 0.0175, 0.6713, 0.139], ["Se", "6a", 0.0317, 0.6651, 0.3516], ["Se", "6a", 0.0415, 0.6937, 0.003], ["Se", "6a", 0.0755, 0.3454, 0.1461]], "relaxed_in": "r²SCAN+rVV10", "starting_structure": "a measured one from the Crystallography Open Database"}, "values": {"static_permittivity": 12.6, "electronic_permittivity": 6.8, "ionic_permittivity": 5.79, "refractive_index": 2.61, "principal_refractive_indices": [2.588, 2.619, 2.619], "birefringence": 0.031, "reflectance_below_the_gap": 0.199, "electronic_polarisability_Å3_per_formula_unit": 22.7, "static_permittivity_tensor": [[9.45, 0, 0], [0, 9.45, 0], [0, 0, 18.9]], "electronic_permittivity_tensor": [[6.86, 0, 0], [0, 6.86, 0], [0, 0, 6.7]], "born_charges_e": [{"site": "In1", "mean": 3.13, "tensor": [[2.69, -0.59, -0.54], [0.59, 2.84, 0.01], [-0.31, 0.11, 3.85]]}, {"site": "In2", "mean": 2.74, "tensor": [[2.67, 0.59, 0.07], [-0.56, 2.8, 0.52], [-0.42, 0.52, 2.75]]}, {"site": "Se1", "mean": -2.0, "tensor": [[-2.19, -0.51, 0.05], [-0.55, -1.47, 0.41], [0.16, 0.37, -2.34]]}, {"site": "Se2", "mean": -1.96, "tensor": [[-2.16, 0.57, -0.46], [0.77, -1.51, -0.2], [-0.4, -0.23, -2.2]]}, {"site": "Se3", "mean": -1.9, "tensor": [[-1.1, 0.16, 0.25], [-0.02, -2.56, 0.2], [0.17, 0.15, -2.05]]}], "infrared_active_frequencies_cm-1": [23, 28, 36, 47, 54, 67, 67, 78, 84, 92, 98, 107, 108, 130, 147, 149, 178, 178, 186, 196, 199, 202, 207, 209, 214, 215, 227, 230], "permittivity_that_each_adds": [0.0, 0.02, 0.0, 0.03, 0.13, 0.02, 0.42, 0.0, 1.49, 0.07, 0.63, 0.01, 0.91, 0.02, 0.12, 0.02, 0.18, 0.08, 0.16, 0.22, 0.04, 0.29, 0.0, 0.58, 0.02, 0.18, 0.03, 0.09], "other_optical_frequencies_cm-1": [26, 35, 44, 52, 63, 63, 69, 73, 75, 81, 94, 99, 109, 118, 128, 138, 151, 157, 178, 181, 195, 196, 198, 200, 206, 206, 216, 218, 226, 227], "highest_polar_longitudinal_frequency_cm-1": 241}, "measured": ["Measured on In2Se3 (phase not stated): electronic permittivity 9.53.", "Measured on In2Se3 (3-layer polytype, R3m): highest zone-centre phonon 250 cm⁻¹ (295 K, micro-Raman).", "Measured on In2Se3 (3-layer polytype, R3m): highest zone-centre phonon 247.5 cm⁻¹ (powder, Raman).", "Measured on In2Se3 (phase not stated): static permittivity 16.68."], "ground_state": {"method": "r²SCAN+rVV10", "program": "dft", "energy_above_hull_meV_per_atom": 0, "magnetic_order": "none"}, "notes_on_the_results": {"notes": ["Of the 5.79 that the ions add to the mean permittivity, 1.49 comes from the vibration at 84 cm⁻¹ (kinetic energy 77% Se and 23% In), 0.91 from that at 108 cm⁻¹ (63% In and 37% Se) and 0.63 from that at 98 cm⁻¹ (73% Se and 27% In). The lowest vibration that adds 0.1 or more is at 54 cm⁻¹ (71% In and 29% Se), and adds 0.13. The polar vibrations' mean frequency, weighted by what each adds and taken over inverse squares, is 101 cm⁻¹. That leaves out those under 54 cm⁻¹, which together add only 0.06.", "The lowest optical vibration's kinetic energy is 54% Se and 46% In, and the highest one's 58% Se and 42% In."]}, "run_times": {"this_property": ["r²SCAN+rVV10 finite-difference Γ-point phonons with their ground state (30 atoms, 32 k-points): 22 min on 16 vCPUs (AMD EPYC).", "r²SCAN DFPT permittivity and Born charges with their ground state (30 atoms, 32 k-points, 72-point k-mesh for the field's response in a reduced basis): 6.0 min on 32 vCPUs (AMD EPYC).", "Together these used 9.2 vCPU-hours."]}}